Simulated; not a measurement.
{"formula": "AgAlSn", "space_group": "P2_1/m", "property": "relaxed structure and formation energy", "method": {"name": "r²SCAN", "program": "dft", "known_error": "On alloys and other crystals with few anions or none in our tests, it missed measured formation enthalpies by 0.05 eV per atom and volumes by 1.5% on average. Its competing phases and elements may have used any of our builds. Put on one zero, their energies agreed within 0.13 meV per atom in nine of ten, but about one magnetic run in fifty ended in another state."}, "notes": ["The values with spin–orbit coupling rest on a further run, with no atom moved. All the others leave it out.", "The hull is built from a list of measured and predicted phases of these elements, in the same method. Most of those were relaxed by a learned potential and then loosely by DFT, which in a few left the potential's cell as it was.", "In our tests the cohesive energies of 22 transition metals missed by 0.4 eV per atom on average, and a compound carries its elements' errors in proportion.", "The states at the Fermi level are averaged over about 0.1 eV.", "The formation energy is relative to fcc Ag, fcc Al and grey Sn.", "Our list of phases has no other structure of this formula, so none was compared.", "r²SCAN puts grey tin, the reference for Sn, about 0.1 eV per atom too far below white tin, the metal (against the real difference in Mehl et al., arXiv:2010.07168). So a metal's formation energy can be about 0.1 eV too high for each Sn atom, as our fit to measured intermetallics also finds, with a wide scatter. That changes its energy above the hull only where elemental Sn is a competing phase."], "structure": {"cell": {"a": 3.023, "b": 4.017, "c": 10.136, "beta": 98.38}, "sites": [["Ag", "2e", 0.1536, 0.25, 0.303], ["Al", "2e", 0.2855, 0.25, 0.573], ["Sn", "2e", 0.4398, 0.25, 0.8765]], "relaxed_in": "r²SCAN", "before_relaxation": {"source": "a calculated one from the Alexandria database", "space_group": "P2_1/m", "cell": {"a": 3.104, "b": 3.962, "c": 10.321, "beta": 98.12}, "sites": [["Ag", "2e", 0.1579, 0.25, 0.3044], ["Al", "2e", 0.2841, 0.25, 0.5719], ["Sn", "2e", 0.4341, 0.25, 0.8752]]}}, "values": {"formation_energy_eV_per_atom": 0.094, "energy_above_hull_meV_per_atom": 123, "cohesive_energy_eV_per_atom": 3.15, "band_gap_eV": 0.0, "states_at_fermi_level_per_eV_per_atom": 0.34, "unenhanced_sommerfeld_coefficient_mJ_per_K2_per_mol_of_atoms": 0.8, "density_g_per_cm3": 6.92, "volume_Å3_per_atom": 20.29, "magnetic_order": "none", "formation_energy_with_spin_orbit_eV_per_atom": 0.095, "band_gap_with_spin_orbit_eV": 0.0, "states_at_fermi_level_with_spin_orbit_per_eV_per_atom": 0.34, "dimensions_of_bonding": 3, "is_polar": false, "nearest_neighbours_Å": {"Ag–Al": 2.71, "Sn–Sn": 3.02}, "neighbours": {"Ag": "5 Al (1 at 2.71 and 4 at 2.80 Å), 2 Ag at 3.02 Å and 4 Sn (2 at 3.08 and 2 at 3.10 Å)", "Al": "5 Ag (1 at 2.71 and 4 at 2.80 Å), 6 Al (4 at 2.91 and 2 at 3.02 Å) and 1 Sn at 3.04 Å [cuboctahedron]", "Sn": "4 Sn (2 at 3.02 and 2 at 3.19 Å), 1 Al at 3.04 Å and 4 Ag (2 at 3.08 and 2 at 3.10 Å)"}, "lowest_mixture_of_other_formulas": [{"formula": "AgAl", "space_group": "Pmmn", "share_of_atoms": 0.667, "formation_energy_eV_per_atom": -0.043, "structure_is_from": "Alexandria"}, {"formula": "Sn", "share_of_atoms": 0.333}], "energy_above_that_mixture_meV_per_atom": 123}, "notes_on_the_results": {"notes": ["DFT reaches this structure both by itself and after a learned potential has taken the relaxation's first steps. No distortion of lower symmetry was looked for, except any that an order of spins or orbitals brings, so the crystal may be unstable against one.", "The crystal's structure is within 0.1 Å of space group Cmcm.", "No lower state came from starting with parallel spins."]}, "run_times": {"relaxation_and_ground_state": ["The learned potential PET-MAD, first guess at the structure, which DFT may not use (6 atoms): 10 s on 4 vCPUs (Intel Xeon).", "r²SCAN single point, 6 runs (6 atoms): from 8 s (280 k-points, light settings) to 15 s (728 k-points) on 4 vCPUs, summing to 62 s.", "r²SCAN relaxation, 2 runs (6 atoms): 11 s (300 k-points, 11 steps) and 20 s (728 k-points, 7 steps) on 16 vCPUs (AMD EPYC).", "r²SCAN relaxation (6 atoms, 112 k-points, 4 steps): 7 s on 4 vCPUs (AMD EPYC).", "r²SCAN single point with band energies (6 atoms, 360 k-points, bands at 509 k-points): 11 s on 16 vCPUs (AMD EPYC).", "r²SCAN single point with density of states (6 atoms, 210 k-points, 1,680-point k-mesh for the density of states): 6 s on 16 vCPUs (AMD EPYC).", "r²SCAN+SOC single point with density of states (6 atoms, 210 k-points, 1,680-point k-mesh for the density of states): 20 s on 16 vCPUs (AMD EPYC).", "Together these used 23 vCPU-minutes."]}}